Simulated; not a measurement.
{"formula": "CoPS3", "space_group": "C2/m", "property": "relaxed structure and ground state", "method": {"name": "r²SCANh", "program": "dft", "in_general": "The crystal is relaxed with density functional theory in a plane-wave PAW code, using r²SCANh, a hybrid of r²SCAN with a tenth of exact exchange, with spin. DFT starts from a learned potential's guess (PET-MAD or PET-OMat) where that lies near the starting structure, and from the starting structure too where the guess goes far. A few collinear magnetic orders are tried wherever a moment survives, and the relaxation keeps the starting symmetry unless such an order lowers it. All this is at 0 K, for perfectly ordered crystals, without zero-point energy, spin–orbit coupling, a Hubbard U or long-range dispersion forces. Here r²SCAN relaxes each crystal first and searches its magnetic orders. r²SCANh then relaxes it again on a coarser k-mesh, and its energy is corrected to the usual mesh by the change that r²SCAN shows between the two. That leaves an error of about 2 meV per atom in an insulator, and up to 20 in a metal. Where both functionals give a crystal no moments and a gap of over 0.15 eV, and r²SCAN shows that the coarser mesh displaces its structure, that is corrected in the same way.", "caveats": ["The hcp Co that was compared keeps the crystal's symmetry. In our tests in HSE06, a state of its d orbitals with lower symmetry lay up to 0.11 eV per atom below that, though still above fcc Co."]}, "notes": ["The hcp Co that was compared keeps the crystal's symmetry. In our tests in HSE06, a state of its d orbitals with lower symmetry lay up to 0.11 eV per atom below that, though still above fcc Co."], "structure": {"cell": {"a": 5.92, "b": 10.27, "c": 6.916, "beta": 106.78}, "sites": [["Co", "4g", 0, 0.1674, 0], ["P", "4i", 0.4443, 0, 0.8364], ["S", "4i", 0.245, 0, 0.2333], ["S", "8j", 0.254, 0.1669, 0.7664]], "relaxed_in": "r²SCANh", "starting_structure": "a calculated one from the Materials Project", "before_relaxation": {"space_group": "C2/m", "cell": {"a": 5.77, "b": 9.993, "c": 6.86, "beta": 106.34}, "sites": [["Co", "4g", 0, 0.1667, 0], ["P", "4i", 0.4443, 0, 0.8357], ["S", "4i", 0.2189, 0, 0.2182], ["S", "8j", 0.25, 0.1773, 0.7826]]}}, "values": {"volume_Å3_per_atom": 20.13, "density_g_per_cm3": 3.07, "formation_energy_eV_per_atom": -0.487, "band_gap_eV": 2.28, "least_direct_gap_eV": 2.31, "magnetic_order": "antiferromagnetic", "net_spin_moment_μB_per_formula_unit": 0.0, "largest_atomic_spin_moment_μB": 2.56}, "notes_on_the_results": {"notes": ["Relaxed CoPS₃: space group C2/m, 10 atoms in the primitive cell, 20.13 Å³ per atom, 3.07 g/cm³", "Neighbours: Co has 6 S (4 at 2.50 and 2 at 2.51 Å) [CoS₆ octahedron, angles 86 to 94°]. P has 3 S at 2.03 Å and 1 P at 2.17 Å. S1 has 1 P at 2.03 Å and 2 Co at 2.51 Å. S2 has 1 P at 2.03 Å and 2 Co at 2.50 Å. The shortest Co–Co distance is 3.41 Å.", "The strongest bonds, judged by their lengths, form layers, and the shortest contact between those is P–S at 3.99 Å.", "Formation energy: −0.487 eV per atom, from ferromagnetic fcc Co (space group Fm-3m; r²SCANh puts this form 136 meV per atom lower than hcp Co), black P (space group Cmce; measured enthalpies usually start from red P or else from white P, which lies higher) and orthorhombic S₈ (space group Fddd).", "Magnetism: antiferromagnetic, with no net moment. Spins are parallel out to 3.41 Å, and opposed in all of the Co–Co pairs at 3.44 Å. The moments within atomic spheres, whose radii are about 0.4 of each atom's shortest bond and so grow with it, are Co ±2.56, S2 ±0.05 μB. r²SCAN searched the magnetic orders from 24 collinear starts, and its best with opposed spins was then relaxed in r²SCANh, as were parallel spins. In r²SCANh it lies 21 meV per Co below them. In r²SCAN itself, the best order with opposed spins lies 36 meV per Co below parallel spins.", "r²SCAN had relaxed the crystal to 19.87 Å³ per atom.", "Band gap (r²SCANh): 2.28 eV, indirect. The least direct gap is 2.31 eV. That is in the zone of the magnetic cell, which is twice as large as the crystal's primitive cell and folds its bands. On this structure r²SCAN's gap is 0.92 eV, and its least direct gap is 0.96 eV."]}, "run_times": {"this_calculation": ["The learned potential PET-OMat, first guess at the structure, which DFT may not use (10 atoms): 9 s on 4 vCPUs (AMD EPYC).", "r²SCAN single point, 3 runs (10 atoms): from 11 s (180 k-points, light settings) to 20 s (48 k-points, spin-polarised) on 4 vCPUs (Intel Xeon), summing to 46 s.", "r²SCAN single point, 32 runs (spin-polarised): from 4 s (10 atoms, 180 k-points, light settings) to 17 s (20 atoms, 96 k-points, light settings) on 16 vCPUs, summing to 5.0 min.", "r²SCAN relaxation, 12 runs (spin-polarised): from 12 s (20 atoms, 50 k-points, 7 steps) to 58 s (20 atoms, 270 k-points, 5 steps) on 16 vCPUs, summing to 5.8 min.", "r²SCANh single point, 3 runs (spin-polarised): from 24 s (20 atoms, 24 k-points) to 59 s (20 atoms, 32 k-points) on 16 vCPUs (AMD EPYC), summing to 1.8 min.", "PBEsol+U single point, 8 runs (spin-polarised): from 7 s to 13 s (both of those: 10 atoms, 18 k-points) on 4 vCPUs (Intel Xeon), summing to 79 s.", "PBEsol+U search for the lowest filling of the orbitals, 2 runs (spin-polarised, light settings): 42 s (20 atoms, 9 k-points) and 66 s (10 atoms, 18 k-points) on 4 vCPUs (Intel Xeon).", "r²SCANh single point, 2 runs (spin-polarised): 1.8 min (10 atoms, 4×4×4 k-mesh) and 14 min (20 atoms, 32 k-points) on 16 vCPUs.", "r²SCANh relaxation (20 atoms, 32 k-points, spin-polarised, 7 steps): 5.0 min on 16 vCPUs (Intel Xeon).", "r²SCANh relaxation (10 atoms, 4×4×4 k-mesh, spin-polarised, 5 steps): 6.1 min on 16 vCPUs (AMD EPYC).", "r²SCAN single point with band energies, 3 runs (20 atoms, 120 k-points, spin-polarised): from 11 s (bands at 10 k-points) to 27 s (bands at 115 k-points) on 16 vCPUs (AMD EPYC), summing to 57 s.", "r²SCANh single point with band energies (20 atoms, 24 k-points, bands at 2 k-points, spin-polarised): 48 s on 16 vCPUs (AMD EPYC).", "Together these used 11 vCPU-hours."]}}